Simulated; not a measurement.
{"formula": "Ni8Si2As", "space_group": "C2/m", "property": "relaxed structure and formation energy", "method": {"name": "r²SCAN", "program": "dft", "known_error": "On alloys and other crystals with few anions or none in our tests, it missed measured formation enthalpies by 0.05 eV per atom and volumes by 1.5% on average. Its competing phases and elements may have used any of our builds. Put on one zero, their energies agreed within 0.13 meV per atom in nine of ten, but about one magnetic run in fifty ended in another state."}, "notes": ["A learned potential took the relaxation's first steps, and DFT finished it. No distortion of lower symmetry was looked for, except any that an order of spins or orbitals brings, so the crystal may be unstable against one.", "The hull is built from a list of measured and predicted phases of these elements, in the same method. Most of those were relaxed by a learned potential and then loosely by DFT, which in a few left the potential's cell as it was.", "In our tests the cohesive energies of 22 transition metals missed by 0.4 eV per atom on average, and a compound carries its elements' errors in proportion.", "The states at the Fermi level are averaged over about 0.1 eV.", "A label such as Ni1 counts that element's sites, in the structure's order.", "The formation energy is relative to ferromagnetic fcc Ni, diamond Si and black As (not its usual form).", "Our list of phases has no other structure of this formula, so none was compared."], "structure": {"cell": {"a": 12.877, "b": 3.696, "c": 5.508, "beta": 111.2}, "sites": [["Ni", "4i", 0.0964, 0, 0.4566], ["Ni", "4i", 0.1704, 0, 0.9384], ["Ni", "4i", 0.3101, 0, 0.724], ["Ni", "4i", 0.4736, 0, 0.241], ["Si", "4i", 0.3139, 0, 0.3194], ["As", "2a", 0, 0, 0]], "relaxed_in": "r²SCAN", "before_relaxation": {"source": "a calculated one from the Alexandria database", "space_group": "C2/m", "cell": {"a": 13.021, "b": 3.741, "c": 5.55, "beta": 110.96}, "sites": [["Ni", "4i", 0.0976, 0, 0.4567], ["Ni", "4i", 0.1704, 0, 0.9389], ["Ni", "4i", 0.3109, 0, 0.726], ["Ni", "4i", 0.4735, 0, 0.2404], ["Si", "4i", 0.3134, 0, 0.3191], ["As", "2a", 0, 0, 0]]}}, "values": {"formation_energy_eV_per_atom": -0.337, "energy_above_hull_meV_per_atom": 49, "cohesive_energy_eV_per_atom": 4.83, "band_gap_eV": 0.0, "states_at_fermi_level_per_eV_per_atom": 0.58, "unenhanced_sommerfeld_coefficient_mJ_per_K2_per_mol_of_atoms": 1.36, "density_g_per_cm3": 8.16, "volume_Å3_per_atom": 11.11, "magnetic_order": "none", "dimensions_of_bonding": 3, "is_polar": false, "nearest_neighbours_Å": {"Ni–Si": 2.24, "Ni–As": 2.34}, "neighbours": {"Ni1": "2 Si at 2.29 Å, 1 As at 2.37 Å and 9 Ni at 2.44 to 2.84 Å", "Ni2": "3 Si (1 at 2.24 and 2 at 2.38 Å), 1 As at 2.34 Å and 8 Ni at 2.47 to 2.66 Å", "Ni3": "3 Si (1 at 2.25 and 2 at 2.40 Å) and 8 Ni at 2.48 to 2.86 Å", "Ni4": "1 Si at 2.25 Å, 2 As at 2.37 Å and 9 Ni at 2.44 to 2.86 Å", "Si": "9 Ni at 2.24 to 2.40 Å", "As": "8 Ni (2 at 2.34 and 6 at 2.37 Å) [distorted AsNi₈ cube]"}, "shortest_distances_of_other_pairs_Å": {"Si–Si": 3.53}, "lowest_mixture_of_other_formulas": [{"formula": "Ni3Si", "space_group": "Pm-3m", "share_of_atoms": 0.727, "formation_energy_eV_per_atom": -0.437, "structure_is_from": "the Materials Project"}, {"formula": "Ni12As5", "space_group": "I4/m", "share_of_atoms": 0.189, "formation_energy_eV_per_atom": -0.224, "structure_is_by_analogy": true}, {"formula": "Ni11As8", "space_group": "P4_12_12", "share_of_atoms": 0.084, "formation_energy_eV_per_atom": -0.309, "structure_is_from": "the Materials Project"}], "energy_above_that_mixture_meV_per_atom": 49}, "notes_on_the_results": {"notes": ["The relaxed crystal is itself among the listed phases, one from Alexandria.", "No lower state came from starting with parallel or opposed spins."]}, "run_times": {"relaxation_and_ground_state": ["The learned potential PET-OMat, first guess at the structure, which DFT may not use (11 atoms): 9 s on 4 vCPUs (AMD EPYC).", "r²SCAN single point, 2 runs (11 atoms): 14 s (300 k-points, light settings) and 16 s (72 k-points, spin-polarised) on 4 vCPUs (AMD EPYC).", "r²SCAN single point, 10 runs (11 atoms): from 10 s to 17 s (both of those: 300 k-points, spin-polarised, light settings) on 16 vCPUs (AMD EPYC), summing to 2.1 min.", "r²SCAN relaxation (11 atoms, 320 k-points, 6 steps): 15 s on 16 vCPUs (AMD EPYC).", "r²SCAN single point with band energies (11 atoms, 384 k-points, bands at 483 k-points): 25 s on 16 vCPUs (Intel Xeon).", "Together these used 47 vCPU-minutes."]}}